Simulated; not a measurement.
{"formula": "TlGa2Cl8", "space_group": "C2/m", "property": "Bader charges", "method": {"name": "r²SCAN+rVV10, with Bader's analysis of the density", "program": "our DFT code", "known_error": "In our tests on over 100 crystals, our DFT code's and VASP's mean charges of an element differed by 0.01 e in the median, and by about 0.3 e at most, in perchlorates, where our DFT code's match a calculation with all the electrons."}, "notes": ["A Bader charge is not an oxidation state: in a salt it's usually smaller, and in an alloy it also counts how the atoms share the space.", "Our own script averages the atoms' charges, and gives any maximum of the density on a bond between two like atoms of a non-metal or metalloid to those atoms.", "The values leave out spin–orbit coupling.", "The remaining notes are on the crystal's structure and ground state.", "r²SCAN+rVV10 can choose the wrong magnetic order, or give one to a crystal that really has none."], "caution": "The crystal's structure or ground state is in some doubt; see the notes after the results.", "values": {"mean_charges_e": {"Tl": 1.06, "Ga": 1.64, "Cl": -0.54}, "mean_basin_volumes_Å3": {"Tl": 24.1, "Ga": 11.0, "Cl": 32.3}}, "structure": {"cell": {"a": 12.838, "b": 7.533, "c": 6.466, "beta": 100.88}, "sites": [["Tl", "2a", 0, 0, 0], ["Ga", "4i", 0.1971, 0, 0.6601], ["Cl", "4i", 0.1844, 0, 0.3135], ["Cl", "4i", 0.3638, 0, 0.784], ["Cl", "8j", 0.1087, 0.2281, 0.7534]], "relaxed_in": "r²SCAN+rVV10", "starting_structure": "a calculated one from the Alexandria database"}, "ground_state": {"method": "r²SCAN+rVV10", "program": "our DFT code", "energy_above_hull_meV_per_atom": 53, "magnetic_order": "antiferromagnetic"}, "notes_on_the_results": {"notes": ["The remaining notes are on the crystal's structure and ground state.", "The crystal's relaxation moved far from the starting structure.", "In r²SCAN+rVV10, a gap as narrow as this crystal's is often half the real one, or less.", "By the formula's charges, its Tl has a partly filled s shell, so in the real crystal those ions may split into two valences, and have no moments. In our tests the lowest forms of BaBiO₃, SrBiO₃ and BiO₂ had two Bi sites and no moments."]}, "run_times": {"this_property": ["Our DFT code, r²SCAN+rVV10 single point with Bader charges (22 atoms, 180 k-points, spin-polarised): 2.5 min on 16 vCPUs (Intel Xeon)."]}}